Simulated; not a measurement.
{"formula": "CuMg6ZnO8", "space_group": "P4/mmm", "property": "magnetic ground state among collinear orders", "method": {"name": "r²SCAN+U (U = 3 eV on Cu)", "program": "dft", "known_error": "It can choose the wrong order, or give one to a crystal that really has none, and on three antiferromagnets of divalent Cu in our tests, r²SCAN with a U made the strongest coupling 1.3 to 1.9 times the measured one. Its competing phases and elements may have used one too. Put on one zero, their energies agreed within 0.13 meV per atom in nine of ten, but about one magnetic run in fifty ended in another state."}, "notes": ["The moments are spins alone, and a site's is that within a sphere whose radius is about 0.4 of its atom's shortest bond.", "A label such as O2 counts that element's sites, in the structure's order."], "caution": "Some of these results are doubtful; see the notes after them.", "values": {"magnetic_order": "antiferromagnetic", "kind_of_order_is_decided_in_this_method": false, "net_moment_μB_per_formula_unit": 0.0, "site_moments_μB": {"Cu": [0.63, -0.63], "O2": [0.1, -0.1], "O3": [0.08, -0.08]}, "list_of_orders": [{"order": "the ground state's order (spins opposed in none of the Cu–Cu pairs at 4.23 Å and all at 8.35 Å)", "energy_meV_per_magnetic_atom": -2.1}, {"order": "parallel spins", "energy_meV_per_magnetic_atom": 0}, {"order": "spins opposed in all of the Cu–Cu pairs at 4.23 Å and all at 8.35 Å", "energy_meV_per_magnetic_atom": 18.7}, {"order": "spins opposed in 1/4 of the Cu–Cu pairs at 4.23 Å and half at 8.35 Å", "energy_meV_per_magnetic_atom": 21}]}, "structure": {"cell": {"a": 4.235, "c": 8.349}, "sites": [["Cu", "1a", 0, 0, 0], ["Mg", "1c", 0.5, 0.5, 0], ["Mg", "1d", 0.5, 0.5, 0.5], ["Mg", "4i", 0, 0.5, 0.247], ["Zn", "1b", 0, 0, 0.5], ["O", "2e", 0, 0.5, 0.5], ["O", "2f", 0, 0.5, 0], ["O", "2g", 0, 0, 0.2458], ["O", "2h", 0.5, 0.5, 0.2503]], "relaxed_in": "r²SCAN+U (U = 3 eV on Cu)", "starting_structure": "a calculated one from the Materials Project"}, "ground_state": {"method": "r²SCAN+U", "program": "dft", "energy_above_hull_meV_per_atom": 35}, "notes_on_the_results": {"notes": ["By their coarse meshes of k-points, the list's energies can be several meV off.", "The magnetic order is undecided, since the lowest states are too close to rank with confidence. One of them has a net moment of 1.0 μB per formula unit, and the values are for another. Spins are parallel out to 5.99 Å, and opposed in all of the Cu–Cu pairs at 8.35 Å and in none at 8.47 Å. The spins form alternating (001) layers, 8.3 Å apart. The pairs that O bridges at over 140° are Cu–O–Cu at 4.23 Å (180°), all parallel.", "This is the lowest state found from eight collinear starts. The list's distances and energies, per Cu, are from rougher runs with fewer k-points, on the structure relaxed from parallel spins. With the full k-points, and relaxed only where that promised a gain, this state lies 2.3 meV per Cu below parallel spins. Relaxing this order promised next to no gain, so its structure is the one to which the parallel start relaxed. The list leaves out further states, from +23 up.", "The Cu ions lie on a symmetry axis and, by a rough count from the net moment, may have their d level partly filled, and no run started from a Jahn–Teller distortion that alternates from ion to ion. So r²SCAN+U could have missed a gap that needs such a distortion, or an order of the orbitals or charges.", "The electrons with a U may settle in several states, and this is the lowest that a search found in this cell.", "The ground state's Fermi level lies about 0.8 eV below a gap of about 1.6 eV, with 2 holes between them for every 32 atoms.", "The crystal comes out as a metal with its U, which suits insulators: a U favours moments, and an order of charges or orbitals that would open a gap can be missed."]}}